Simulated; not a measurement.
{"formula": "Cu2AgAu2Zn2", "space_group": "C2/m", "property": "Mössbauer parameters", "of": {"nucleus": "197Au"}, "method": {"name": "r²SCAN", "program": "dft", "known_error": "Those of linear gold(I) were 11 to 38% too small, and those of square-planar gold(III) up to 1.9 mm/s off, most of all where the measured one is near zero."}, "notes": ["Spin–orbit coupling is left out, which can move the gradients at and beside Au. In our tests it moved some heavy elements' by next to nothing, and Bi's in Bi₂Se₃ by over half."], "values": {"sites": {"Au": {"isomer_shift_mm_per_s": null, "quadrupole_splitting_mm_per_s": -0.11, "Vzz_1e21_V_per_m2": -0.93, "asymmetry": 0.73, "Vzz_axis": "at 46° to its shortest bond (to Cu)"}}}, "structure": {"cell": {"a": 8.76, "b": 3.78, "c": 6.296, "beta": 96.86}, "sites": [["Cu", "4i", 0.1313, 0, 0.4302], ["Ag", "2a", 0, 0, 0], ["Au", "4i", 0.2814, 0, 0.8238], ["Zn", "4i", 0.425, 0, 0.3046]], "relaxed_in": "r²SCAN", "starting_structure": "a calculated one from the Alexandria database"}, "ground_state": {"method": "r²SCAN", "program": "dft", "energy_above_hull_meV_per_atom": 41, "magnetic_order": "none"}, "notes_on_the_results": {"notes": ["The parameters are for atoms at rest. Velocities are for the γ ray of 77.3 keV. The splitting has the sign of eQVzz, for the ground level's tabulated quadrupole moment Q of +547 mb (Stone, IAEA, INDC(NDS)-0833, 2021).", "At Au the isomer shift comes out as +2.12 mm/s.", "At Au, a coarser mesh of k-points changes the quadrupole splitting by 0.02 mm/s.", "By Löwdin's projections in the DFT code, Au's d orbitals hold 9.78 electrons, and dxy + dx²−y² − (dxz + dyz)/2 − dz² is 0.00, with z along the axis of Vzz. These counts move charge from anions to cations, so they compare only between sites with like neighbours, and to about 0.03 electron. A positive imbalance makes Vzz more positive, but uneven p orbitals, which aren't counted, often outweigh it.", "The isomer shift is against a source in Pt, from the density at the nucleus by a straight line that is fitted to the measured shifts of 12 sites. It misses those by nearly a fifth of their range, so the shift isn't given as a value."]}, "run_times": {"this_property": ["r²SCAN single point with electric field gradients (7 atoms, 4,032 k-points): 77 s on 16 vCPUs (Intel Xeon).", "r²SCAN single point with electric field gradients on a coarser k-mesh as a check (7 atoms, 1,920 k-points): 1.7 min on 4 vCPUs (Intel Xeon).", "r²SCAN single point (7 atoms, 864 k-points): 50 s on 4 vCPUs (AMD EPYC).", "Together these used 31 vCPU-minutes."]}}